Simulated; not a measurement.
{"material": "amorphous Si₀.₉Hf₀.₁O₂ on Si", "family": "amorphous insulators on silicon, germanium and other cubic channels", "design": {"channel": "Si", "host": "Si", "guest": "Hf", "share": 0.1, "nitrogen": 0}, "what": "one periodic stack of amorphous Si₀.₉Hf₀.₁O₂ and Si(001), with two interfaces", "formula": "Hf4O100Si126", "method": "A stack is periodic, with two abrupt interfaces on Si(001), and has no native oxide, interlayer, hydrogen or fixed charge. The insulator has just enough extra anions to take the electrons of the faces' cut bonds. The insulator was melted and quenched between the faces by the learned potential PET-MAD, with every mass set to 25 u, under restraints that keep the channel whole, its back bonds free of anions, the anions apart and the film unpolarised. Then r²SCAN relaxed it for up to about eight steps at one k-point, with the channel's inner planes held, and lined up the two sides by the potentials at their atoms. The insulator's edges are medians over 6 cells of the glass alone, which PET-MAD quenched and r²SCAN relaxed. They are from PBE0 with 1/ε∞ of exact exchange, in one snapshot of PET-MAD's zero-point and 300 K vibrations. The channel's edges are HSE06's at r²SCAN's lattice, with the valence edge raised as spin–orbit coupling raises r²SCAN's. The code is our DFT code, but for the channel's lattice and spin–orbit shift and the glass's ε∞, which are VASP's.", "check_against_measurements": {"summary": "This method failed its check, against internal photoemission from one group on 12 channels and photoemission from seven groups on silicon. Between channels, a change in the insulator's conduction edge over the channel's valence edge was 0.68 eV off (root mean square), where 0.5 was allowed and predicting no change gives 0.70. A change of insulator was 0.69 eV off for electrons, against 0.64, and 0.87 for holes, against 0.92. Without silica, both were about twice as far off as predicting no change. Against internal photoemission, the conduction edges of insulators other than silica lay 0.5 eV too low on silicon, on average, and 0.5 eV too high on germanium. Barriers for holes were 0.7 eV too high on average, and Al₂O₃'s and HfO₂'s on silicon 0.9 to 2.3 eV too high. Nine of the alloy channels weren't compared, SiGe among them. The channel's gap, which the barrier for electrons subtracts, is unchecked, as are the density, the permittivity and the bonds.", "properties": {}}, "caveats": ["The potential feels no long-range field, and it sets where the ions near the interface end up, and so the interface's dipole. Melting eight pairs again in r²SCAN moved their mean barriers by up to 0.7 eV, and the standard errors leave that out.", "A stack has a gap if r²SCAN gives it over 0.3 eV at its one k-point. The others are averaged in, and the mean is unsound if they are the majority.", "By our own rule, a cell is partly crystallised if its cations' strongest Bragg peak is over half a perfect crystal's. Glassy ones have 0.15 to 0.4 of it, and some lie between.", "The hybrid's gaps of these glasses can miss those of real films by about 2 eV either way. Silica's is 9.9 eV against a measured 8.9 (Afanas'ev and Stesmans, 2000)."], "against_photoemission": "This very pair wasn't compared. In the check's SiO₂ on Si, the insulator's conduction edge over the channel's valence edge is 0.11 eV below the median of 3 series of measurements (whose values span 0.2 eV), and the barrier for holes is 1.13 eV above the median of 5 series of measurements (whose values span 0.5 eV). This design may miss by another amount.", "this_stack": {"electron_barrier_ev": 3.316, "hole_barrier_ev": 4.699, "r2scan_gap_at_one_k_point_ev": 0.588}, "mean_of_all_stacks": {"electron_barrier_ev": 2.596, "hole_barrier_ev": 5.419, "percent_with_a_gap": 80.0}, "partly_crystallised": false, "strongest_bragg_peak_of_the_cations": 0.181, "mean_atom_of_the_channel_faces": {"bonds_to_insulator_anions": 1.938, "bonds_to_insulator_cations": 0.0, "bonds_along_the_face": 0.125, "share_with_under_four_bonds": 0.0}, "largest_force_left_ev_angstrom": 0.075, "quench_ps": 13.8, "structure_from_learned_potential": {"lattice_angstrom": [[10.88, 0.0, 0.0], [0.0, 10.88, 0.0], [0.0, 0.0, 32.063]], "sites_fractional": [["Si", 0.0255, 0.0183, 0.4328], ["Si", 0.2181, 0.2404, 0.4242], ["Si", 0.9801, 0.466, 0.4225], ["Si", 0.2261, 0.7229, 0.4243], ["Si", 0.5329, 0.0346, 0.4239], ["Si", 0.747, 0.2612, 0.4266], ["Si", 0.5485, 0.5468, 0.4193], ["Si", 0.7085, 0.7034, 0.4189], ["Si", 0.1204, 0.3725, 0.3772], ["Si", 0.3748, 0.1321, 0.385], ["Si", 0.1256, 0.8768, 0.3849], ["Si", 0.3777, 0.6279, 0.3821], ["Si", 0.6247, 0.3777, 0.3811], ["Si", 0.8749, 0.1217, 0.3875], ["Si", 0.625, 0.8756, 0.3826], ["Si", 0.8784, 0.6214, 0.3835], ["Si", 0.9942, 0.2424, 0.3394], ["Si", 0.2513, 0.0019, 0.3416], ["Si", 0.9997, 0.7529, 0.3414], ["Si", 0.2535, 0.5, 0.3396], ["Si", 0.4965, 0.2531, 0.34], ["Si", 0.7544, 0.9991, 0.3413], ["Si", 0.4994, 0.7534, 0.3391], ["Si", 0.7522, 0.5008, 0.3391], ["Si", 0.125, 0.125, 0.2969], ["Si", 0.375, 0.375, 0.2969], ["Si", 0.125, 0.625, 0.2969], ["Si", 0.375, 0.875, 0.2969], ["Si", 0.625, 0.125, 0.2969], ["Si", 0.875, 0.375, 0.2969], ["Si", 0.625, 0.625, 0.2969], ["Si", 0.875, 0.875, 0.2969], ["Si", 0.0, 0.0, 0.2545], ["Si", 0.25, 0.25, 0.2545], ["Si", 0.0, 0.5, 0.2545], ["Si", 0.25, 0.75, 0.2545], ["Si", 0.5, 0.0, 0.2545], ["Si", 0.75, 0.25, 0.2545], ["Si", 0.5, 0.5, 0.2545], ["Si", 0.75, 0.75, 0.2545], ["Si", 0.125, 0.375, 0.2121], ["Si", 0.375, 0.125, 0.2121], ["Si", 0.125, 0.875, 0.2121], ["Si", 0.375, 0.625, 0.2121], ["Si", 0.625, 0.375, 0.2121], ["Si", 0.875, 0.125, 0.2121], ["Si", 0.625, 0.875, 0.2121], ["Si", 0.875, 0.625, 0.2121], ["Si", 0.0, 0.25, 0.1697], ["Si", 0.25, 0.0, 0.1697], ["Si", 0.0, 0.75, 0.1697], ["Si", 0.25, 0.5, 0.1697], ["Si", 0.5, 0.25, 0.1697], ["Si", 0.75, 0.0, 0.1697], ["Si", 0.5, 0.75, 0.1697], ["Si", 0.75, 0.5, 0.1697], ["Si", 0.125, 0.125, 0.1272], ["Si", 0.375, 0.375, 0.1272], ["Si", 0.125, 0.625, 0.1272], ["Si", 0.375, 0.875, 0.1272], ["Si", 0.625, 0.125, 0.1272], ["Si", 0.875, 0.375, 0.1272], ["Si", 0.625, 0.625, 0.1272], ["Si", 0.875, 0.875, 0.1272], ["Si", 0.9987, 0.0009, 0.0851], ["Si", 0.253, 0.2485, 0.0845], ["Si", 0.002, 0.4971, 0.0834], ["Si", 0.252, 0.7452, 0.0838], ["Si", 0.4995, 0.0012, 0.0847], ["Si", 0.7488, 0.253, 0.0834], ["Si", 0.4943, 0.5045, 0.0839], ["Si", 0.7522, 0.7484, 0.0873], ["Si", 0.1346, 0.377, 0.0406], ["Si", 0.3729, 0.1181, 0.0406], ["Si", 0.1181, 0.8643, 0.0445], ["Si", 0.3754, 0.6296, 0.0369], ["Si", 0.6167, 0.3771, 0.0422], ["Si", 0.8794, 0.131, 0.0414], ["Si", 0.6311, 0.8755, 0.0463], ["Si", 0.8696, 0.6228, 0.0439], ["Si", 0.0418, 0.2193, 0.0017], ["Si", 0.2299, 0.994, 0.0025], ["Si", 0.9683, 0.7673, 0.0019], ["Si", 0.2709, 0.4834, 0.9928], ["Si", 0.4726, 0.2705, 0.0003], ["Si", 0.771, 0.9811, 0.0044], ["Si", 0.5317, 0.7427, 0.0007], ["Si", 0.7218, 0.5253, 0.0024], ["O", 0.2383, 0.1881, 0.9181], ["O", 0.7524, 0.4008, 0.5504], ["O", 0.5606, 0.274, 0.7549], ["O", 0.9029, 0.9299, 0.5613], ["O", 0.3942, 0.4747, 0.5595], ["O", 0.6369, 0.1362, 0.432], ["Si", 0.0311, 0.5184, 0.7755], ["Si", 0.2595, 0.9975, 0.649], ["Si", 0.6977, 0.2322, 0.77], ["O", 0.6269, 0.6333, 0.9854], ["O", 0.01, 0.4741, 0.8224], ["O", 0.1174, 0.12, 0.7836], ["O", 0.2434, 0.9122, 0.6077], ["Si", 0.6444, 0.792, 0.706], ["O", 0.6276, 0.3748, 0.9085], ["O", 0.8495, 0.4345, 0.8854], ["O", 0.7912, 0.584, 0.6078], ["Si", 0.0084, 0.7488, 0.9076], ["O", 0.3915, 0.8, 0.8915], ["Hf", 0.9248, 0.4094, 0.7021], ["O", 0.0967, 0.6416, 0.8889], ["O", 0.3746, 0.6128, 0.7896], ["Si", 0.4399, 0.7394, 0.7713], ["O", 0.3986, 0.0331, 0.6591], ["O", 0.879, 0.7528, 0.8824], ["Si", 0.265, 0.1141, 0.7918], ["O", 0.3628, 0.4078, 0.6366], ["O", 0.4343, 0.2475, 0.8801], ["O", 0.1058, 0.4314, 0.741], ["O", 0.3777, 0.4316, 0.7359], ["O", 0.7137, 0.2209, 0.6126], ["O", 0.3165, 0.003, 0.7621], ["O", 0.2852, 0.5193, 0.8621], ["O", 0.5256, 0.2141, 0.9573], ["O", 0.7958, 0.2476, 0.7328], ["O", 0.4134, 0.025, 0.9097], ["Si", 0.8399, 0.6514, 0.6495], ["O", 0.9751, 0.2229, 0.6811], ["Si", 0.1496, 0.4085, 0.494], ["O", 0.0575, 0.8924, 0.906], ["O", 0.2339, 0.5811, 0.6751], ["O", 0.5726, 0.0283, 0.6044], ["Si", 0.6043, 0.6551, 0.4987], ["O", 0.0218, 0.4391, 0.471], ["Si", 0.9913, 0.004, 0.8801], ["O", 0.5846, 0.4676, 0.6065], ["Si", 0.6971, 0.5129, 0.5777], ["O", 0.7328, 0.6957, 0.682], ["O", 0.0094, 0.9621, 0.8327], ["O", 0.0366, 0.145, 0.885], ["Si", 0.4348, 0.3372, 0.769], ["O", 0.2102, 0.5319, 0.513], ["O", 0.4698, 0.9744, 0.4654], ["O", 0.8936, 0.2158, 0.5296], ["O", 0.0844, 0.082, 0.5431], ["O", 0.888, 0.501, 0.7579], ["Si", 0.2502, 0.8457, 0.5624], ["O", 0.1144, 0.8451, 0.5407], ["O", 0.9429, 0.5733, 0.6731], ["Si", 0.7656, 0.9645, 0.7752], ["Si", 0.4043, 0.8628, 0.49], ["O", 0.7532, 0.6346, 0.8262], ["Si", 0.0209, 0.9549, 0.5289], ["O", 0.6386, 0.7991, 0.8752], ["O", 0.1265, 0.1289, 0.4411], ["O", 0.3733, 0.3754, 0.9859], ["Si", 0.0313, 0.9977, 0.7848], ["O", 0.1269, 0.0984, 0.9916], ["O", 0.9864, 0.9615, 0.4793], ["Si", 0.5551, 0.2455, 0.9087], ["Si", 0.1783, 0.5188, 0.8973], ["O", 0.1327, 0.3673, 0.657], ["Si", 0.272, 0.5599, 0.5576], ["Si", 0.0799, 0.231, 0.6456], ["Si", 0.7731, 0.3765, 0.9223], ["O", 0.7906, 0.459, 0.9638], ["O", 0.1065, 0.8889, 0.7615], ["O", 0.3282, 0.2376, 0.7777], ["Hf", 0.2473, 0.5582, 0.735], ["O", 0.18, 0.1224, 0.6449], ["O", 0.2087, 0.9212, 0.6889], ["Si", 0.0263, 0.2177, 0.5512], ["O", 0.2456, 0.3315, 0.464], ["Si", 0.5027, 0.7603, 0.8604], ["Si", 0.1039, 0.2507, 0.9121], ["Si", 0.6037, 0.1662, 0.5859], ["Si", 0.7655, 0.7651, 0.8494], ["Si", 0.7566, 0.0998, 0.9193], ["O", 0.7182, 0.71, 0.4706], ["O", 0.1254, 0.6212, 0.4314], ["O", 0.298, 0.7052, 0.564], ["O", 0.6262, 0.0989, 0.6824], ["Si", 0.4571, 0.3976, 0.5977], ["O", 0.7176, 0.8863, 0.7355], ["O", 0.9017, 0.0131, 0.7621], ["O", 0.2285, 0.5263, 0.946], ["O", 0.7125, 0.0293, 0.961], ["O", 0.7377, 0.3194, 0.8086], ["O", 0.4761, 0.8151, 0.8128], ["O", 0.8604, 0.025, 0.6399], ["O", 0.0333, 0.2788, 0.9554], ["O", 0.3196, 0.7744, 0.742], ["Hf", 0.7813, 0.1914, 0.6685], ["O", 0.5055, 0.7639, 0.5041], ["O", 0.6495, 0.6134, 0.5437], ["O", 0.3422, 0.9198, 0.5317], ["O", 0.7349, 0.2988, 0.476], ["O", 0.8484, 0.0124, 0.8938], ["O", 0.4809, 0.2537, 0.5878], ["O", 0.8648, 0.3678, 0.4177], ["O", 0.6391, 0.1336, 0.891], ["O", 0.1152, 0.6385, 0.7708], ["O", 0.4577, 0.4063, 0.814], ["O", 0.014, 0.2381, 0.6007], ["O", 0.2736, 0.9128, 0.9615], ["Si", 0.5448, 0.008, 0.6547], ["O", 0.6541, 0.1709, 0.5381], ["O", 0.2885, 0.088, 0.8414], ["Si", 0.2291, 0.4723, 0.6413], ["O", 0.503, 0.6118, 0.8572], ["O", 0.2986, 0.7951, 0.4625], ["Si", 0.3926, 0.8928, 0.9315], ["O", 0.1159, 0.3847, 0.8915], ["O", 0.5418, 0.544, 0.4711], ["O", 0.57, 0.8662, 0.6697], ["O", 0.7882, 0.3762, 0.6676], ["O", 0.8969, 0.7823, 0.6289], ["O", 0.4962, 0.8334, 0.9618], ["Si", 0.7567, 0.2729, 0.5242], ["Hf", 0.8269, 0.4682, 0.8255], ["O", 0.5491, 0.7205, 0.7381], ["O", 0.8725, 0.8779, 0.9912], ["O", 0.8101, 0.2339, 0.9329], ["Si", 0.3394, 0.1341, 0.8861], ["O", 0.6856, 0.0867, 0.7841], ["O", 0.7766, 0.8746, 0.8152], ["Si", 0.4035, 0.5303, 0.8329], ["Si", 0.2356, 0.8998, 0.7376], ["Si", 0.8835, 0.9155, 0.6105], ["O", 0.1834, 0.5207, 0.5962], ["O", 0.0018, 0.7103, 0.9566], ["O", 0.1185, 0.3187, 0.5329]]}, "structure_after_r2scan": {"lattice_angstrom": [[10.88, 0.0, 0.0], [0.0, 10.88, 0.0], [0.0, 0.0, 32.063]], "sites_fractional": [["Si", 0.0262, 0.0226, 0.4312], ["Si", 0.2183, 0.2436, 0.4241], ["Si", 0.9753, 0.4602, 0.4219], ["Si", 0.2289, 0.7301, 0.4246], ["Si", 0.5315, 0.0352, 0.4234], ["Si", 0.7409, 0.2607, 0.4266], ["Si", 0.5472, 0.5511, 0.4189], ["Si", 0.7076, 0.705, 0.4186], ["Si", 0.1209, 0.3731, 0.3768], ["Si", 0.3738, 0.1348, 0.3852], ["Si", 0.1246, 0.8808, 0.3837], ["Si", 0.377, 0.6289, 0.3816], ["Si", 0.6211, 0.3815, 0.3803], ["Si", 0.8762, 0.1205, 0.3856], ["Si", 0.6246, 0.8761, 0.3826], ["Si", 0.8781, 0.6226, 0.3841], ["Si", 0.995, 0.2431, 0.3392], ["Si", 0.2522, 0.004, 0.3414], ["Si", 0.0, 0.7524, 0.3416], ["Si", 0.2529, 0.5013, 0.3397], ["Si", 0.4967, 0.2528, 0.3401], ["Si", 0.7531, 0.9985, 0.341], ["Si", 0.4997, 0.7537, 0.3391], ["Si", 0.753, 0.5017, 0.3393], ["Si", 0.125, 0.125, 0.2969], ["Si", 0.375, 0.375, 0.2969], ["Si", 0.125, 0.625, 0.2969], ["Si", 0.375, 0.875, 0.2969], ["Si", 0.625, 0.125, 0.2969], ["Si", 0.875, 0.375, 0.2969], ["Si", 0.625, 0.625, 0.2969], ["Si", 0.875, 0.875, 0.2969], ["Si", 0.0, 0.0, 0.2545], ["Si", 0.25, 0.25, 0.2545], ["Si", 0.0, 0.5, 0.2545], ["Si", 0.25, 0.75, 0.2545], ["Si", 0.5, 0.0, 0.2545], ["Si", 0.75, 0.25, 0.2545], ["Si", 0.5, 0.5, 0.2545], ["Si", 0.75, 0.75, 0.2545], ["Si", 0.125, 0.375, 0.2121], ["Si", 0.375, 0.125, 0.2121], ["Si", 0.125, 0.875, 0.2121], ["Si", 0.375, 0.625, 0.2121], ["Si", 0.625, 0.375, 0.2121], ["Si", 0.875, 0.125, 0.2121], ["Si", 0.625, 0.875, 0.2121], ["Si", 0.875, 0.625, 0.2121], ["Si", 0.0, 0.25, 0.1697], ["Si", 0.25, 0.0, 0.1697], ["Si", 0.0, 0.75, 0.1697], ["Si", 0.25, 0.5, 0.1697], ["Si", 0.5, 0.25, 0.1697], ["Si", 0.75, 0.0, 0.1697], ["Si", 0.5, 0.75, 0.1697], ["Si", 0.75, 0.5, 0.1697], ["Si", 0.125, 0.125, 0.1272], ["Si", 0.375, 0.375, 0.1272], ["Si", 0.125, 0.625, 0.1272], ["Si", 0.375, 0.875, 0.1272], ["Si", 0.625, 0.125, 0.1272], ["Si", 0.875, 0.375, 0.1272], ["Si", 0.625, 0.625, 0.1272], ["Si", 0.875, 0.875, 0.1272], ["Si", 0.9992, 0.0001, 0.0852], ["Si", 0.2538, 0.2477, 0.0841], ["Si", 0.0028, 0.4961, 0.0835], ["Si", 0.2523, 0.7449, 0.0842], ["Si", 0.4999, 0.0005, 0.0849], ["Si", 0.7497, 0.2519, 0.0835], ["Si", 0.4958, 0.5028, 0.0838], ["Si", 0.7539, 0.7465, 0.0872], ["Si", 0.1335, 0.3754, 0.0402], ["Si", 0.3741, 0.1165, 0.0399], ["Si", 0.1183, 0.8629, 0.0447], ["Si", 0.3752, 0.6285, 0.0374], ["Si", 0.6186, 0.375, 0.0418], ["Si", 0.8785, 0.1288, 0.0412], ["Si", 0.6311, 0.8736, 0.0469], ["Si", 0.8709, 0.62, 0.0432], ["Si", 0.0415, 0.2161, 0.0018], ["Si", 0.2296, 0.9921, 0.0026], ["Si", 0.9692, 0.7664, 0.002], ["Si", 0.2724, 0.4816, 0.9938], ["Si", 0.4736, 0.2698, 0.0001], ["Si", 0.7708, 0.977, 0.0049], ["Si", 0.5321, 0.7401, 0.0019], ["Si", 0.7218, 0.5237, 0.0018], ["O", 0.2384, 0.1867, 0.9189], ["O", 0.7472, 0.4021, 0.5494], ["O", 0.5496, 0.2448, 0.7615], ["O", 0.9025, 0.9426, 0.5589], ["O", 0.3879, 0.4773, 0.5579], ["O", 0.6377, 0.1364, 0.4308], ["Si", 0.0415, 0.498, 0.7748], ["Si", 0.2562, 0.9978, 0.6491], ["Si", 0.6905, 0.2062, 0.7732], ["O", 0.6263, 0.6316, 0.9854], ["O", 0.0151, 0.4424, 0.8198], ["O", 0.1135, 0.1147, 0.7851], ["O", 0.2356, 0.9129, 0.6079], ["Si", 0.6416, 0.7897, 0.7036], ["O", 0.629, 0.3712, 0.9056], ["O", 0.8557, 0.4172, 0.8843], ["O", 0.7878, 0.5791, 0.6065], ["Si", 0.0134, 0.7468, 0.9077], ["O", 0.3986, 0.8028, 0.8911], ["Hf", 0.943, 0.4248, 0.6958], ["O", 0.1029, 0.6405, 0.8888], ["O", 0.3824, 0.6098, 0.7892], ["Si", 0.4441, 0.7382, 0.771], ["O", 0.3963, 0.0323, 0.6569], ["O", 0.8848, 0.7463, 0.8821], ["Si", 0.2602, 0.1118, 0.7948], ["O", 0.3559, 0.402, 0.6339], ["O", 0.4338, 0.2419, 0.879], ["O", 0.1178, 0.4199, 0.7384], ["O", 0.3845, 0.419, 0.7379], ["O", 0.7016, 0.2338, 0.616], ["O", 0.3166, 0.0081, 0.7629], ["O", 0.2902, 0.5172, 0.8623], ["O", 0.5265, 0.2165, 0.9565], ["O", 0.7782, 0.2127, 0.7337], ["O", 0.415, 0.0251, 0.912], ["Si", 0.8348, 0.6575, 0.6457], ["O", 0.9719, 0.2268, 0.6796], ["Si", 0.1481, 0.4147, 0.4931], ["O", 0.0602, 0.891, 0.906], ["O", 0.2373, 0.5751, 0.6759], ["O", 0.5731, 0.0308, 0.6032], ["Si", 0.6016, 0.6593, 0.498], ["O", 0.0189, 0.4424, 0.4704], ["Si", 0.9912, 0.003, 0.881], ["O", 0.5772, 0.4696, 0.6052], ["Si", 0.6904, 0.5135, 0.5763], ["O", 0.729, 0.6924, 0.6797], ["O", 0.0034, 0.959, 0.8336], ["O", 0.037, 0.1445, 0.8848], ["Si", 0.4339, 0.3269, 0.7734], ["O", 0.2051, 0.54, 0.512], ["O", 0.4709, 0.9814, 0.4662], ["O", 0.8961, 0.2245, 0.5268], ["O", 0.0871, 0.0881, 0.5389], ["O", 0.9013, 0.4928, 0.7546], ["Si", 0.2475, 0.8508, 0.5619], ["O", 0.1129, 0.8508, 0.5394], ["O", 0.9477, 0.588, 0.6675], ["Si", 0.7687, 0.9479, 0.7745], ["Si", 0.4043, 0.8698, 0.4905], ["O", 0.7606, 0.614, 0.8285], ["Si", 0.0211, 0.9608, 0.5265], ["O", 0.6476, 0.7934, 0.8738], ["O", 0.1251, 0.1334, 0.4408], ["O", 0.3744, 0.3742, 0.9856], ["Si", 0.0304, 0.9905, 0.7857], ["O", 0.1257, 0.0949, 0.9907], ["O", 0.985, 0.9637, 0.4771], ["Si", 0.5551, 0.2425, 0.9075], ["Si", 0.184, 0.5178, 0.8981], ["O", 0.1229, 0.372, 0.6539], ["Si", 0.2681, 0.5659, 0.5565], ["Si", 0.0756, 0.23, 0.644], ["Si", 0.7725, 0.3713, 0.9218], ["O", 0.7873, 0.4612, 0.9615], ["O", 0.112, 0.8832, 0.7639], ["O", 0.3174, 0.2427, 0.7859], ["Hf", 0.2583, 0.5482, 0.7356], ["O", 0.1778, 0.1241, 0.6453], ["O", 0.2094, 0.9242, 0.6903], ["Si", 0.028, 0.222, 0.5489], ["O", 0.2441, 0.3374, 0.4634], ["Si", 0.5092, 0.7605, 0.8602], ["Si", 0.1045, 0.2497, 0.9123], ["Si", 0.6032, 0.1706, 0.5864], ["Si", 0.7726, 0.7491, 0.8487], ["Si", 0.754, 0.0958, 0.9207], ["O", 0.7169, 0.7125, 0.4703], ["O", 0.1293, 0.6273, 0.431], ["O", 0.2964, 0.7105, 0.5632], ["O", 0.6216, 0.0948, 0.6816], ["Si", 0.4515, 0.3973, 0.5951], ["O", 0.7171, 0.8824, 0.7328], ["O", 0.9033, 1.0, 0.7613], ["O", 0.233, 0.5274, 0.9467], ["O", 0.7077, 0.024, 0.9619], ["O", 0.7393, 0.3013, 0.8086], ["O", 0.4827, 0.8129, 0.8123], ["O", 0.8555, 0.0328, 0.6379], ["O", 0.0322, 0.2766, 0.9554], ["O", 0.3234, 0.7768, 0.743], ["Hf", 0.7761, 0.1943, 0.6711], ["O", 0.5043, 0.7689, 0.5036], ["O", 0.6453, 0.6166, 0.5431], ["O", 0.342, 0.9258, 0.5324], ["O", 0.7266, 0.3004, 0.4755], ["O", 0.8499, 0.0101, 0.8963], ["O", 0.4777, 0.255, 0.5838], ["O", 0.8623, 0.3609, 0.4177], ["O", 0.6394, 0.129, 0.891], ["O", 0.1281, 0.6177, 0.774], ["O", 0.4662, 0.4062, 0.8155], ["O", 0.0134, 0.2346, 0.5986], ["O", 0.2738, 0.9097, 0.9618], ["Si", 0.5425, 0.0064, 0.6531], ["O", 0.6625, 0.1689, 0.5398], ["O", 0.2842, 0.077, 0.8437], ["Si", 0.2266, 0.4735, 0.6397], ["O", 0.5067, 0.612, 0.858], ["O", 0.2979, 0.8042, 0.4627], ["Si", 0.3947, 0.8911, 0.9324], ["O", 0.1204, 0.3844, 0.8925], ["O", 0.5382, 0.548, 0.4707], ["O", 0.5662, 0.8634, 0.6677], ["O", 0.7886, 0.3811, 0.6749], ["O", 0.8794, 0.7895, 0.6239], ["O", 0.4965, 0.8294, 0.9625], ["Si", 0.7563, 0.2749, 0.5234], ["Hf", 0.833, 0.4473, 0.8246], ["O", 0.5489, 0.7173, 0.7363], ["O", 0.8737, 0.8766, 0.9905], ["O", 0.8046, 0.23, 0.9356], ["Si", 0.3387, 0.1299, 0.8872], ["O", 0.686, 0.0628, 0.7898], ["O", 0.786, 0.8474, 0.8111], ["Si", 0.409, 0.5298, 0.8335], ["Si", 0.2387, 0.9014, 0.7389], ["Si", 0.8762, 0.9255, 0.6075], ["O", 0.181, 0.5291, 0.5958], ["O", 0.0055, 0.7093, 0.9567], ["O", 0.1195, 0.3268, 0.5328]]}, "definitions": "The barrier for holes is the channel's valence edge less the insulator's, and that for electrons is the insulator's conduction edge less the channel's. By our own rule, the glass's valence edge passes over one filled level for every 20 anions, which in oxides usually puts it 0.2 to 0.7 eV under the highest, and with nitrogen can put it further. Its conduction edge passes over up to as many empty levels that are spread over fewer than ten atoms.", "run_times": ["r²SCAN and HSE06 on the channel's crystal in our DFT code (8 atoms): 26 s on 16 vCPUs (Intel Xeon).", "melt, quench and vibrations of the glass with PET-MAD, 6 runs (114 atoms): 2,569 to 2,647 s each on 4 vCPUs (AMD EPYC).", "r²SCAN relaxation of the glass in our DFT code, 6 runs (114 atoms): 123 to 323 s each on 16 vCPUs (AMD EPYC, Intel Xeon).", "levels of the glass in our DFT code, once with HSE06 and twice with dielectric-dependent PBE0, 6 runs (114 atoms): 223 to 369 s each on 16 vCPUs (AMD EPYC, Intel Xeon).", "melt and quench of the insulator on the channel with PET-MAD, 10 runs (230 atoms): 730 to 1,967 s each on 16 vCPUs (AMD EPYC, Intel Xeon).", "r²SCAN relaxation of the stack in our DFT code, 10 runs (230 atoms): 109 to 243 s each on 16 vCPUs (AMD EPYC, Intel Xeon)."]}